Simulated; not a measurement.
{"formula": "KMn(CO3)F", "space_group": "P-6c2", "property": "Bader charges", "method": {"name": "r²SCAN+U (U = 1.7 eV on Mn), with Bader's analysis of the density", "program": "our DFT code", "known_error": "In our tests on over 100 crystals, our DFT code's and VASP's mean charges of an element differed by 0.01 e in the median, and by about 0.3 e at most, in perchlorates, where our DFT code's match a calculation with all the electrons."}, "notes": ["A Bader charge is not an oxidation state: in a salt it's usually smaller, and in an alloy it also counts how the atoms share the space.", "Our own script averages the atoms' charges, and gives any maximum of the density on a bond between two like atoms of a non-metal or metalloid to those atoms.", "The remaining notes are on the crystal's structure and ground state.", "In our tests on oxides of divalent Mn or Ni, the gap in r²SCAN with a U was mostly too narrow, by up to 1.8 eV.", "r²SCAN+U can choose the wrong magnetic order, or give one to a crystal that really has none."], "structure": {"cell": {"a": 5.118, "c": 8.456}, "sites": [["K", "2a", 0, 0, 0], ["Mn", "2d", "1/3", "2/3", 0.25], ["C", "2f", "2/3", "1/3", 0.25], ["O", "6k", 0.3949, 0.1094, 0.25], ["F", "2c", "1/3", "2/3", 0]], "relaxed_in": "r²SCAN+U (U = 1.7 eV on Mn)", "starting_structure": "a calculated one from the Open Quantum Materials Database"}, "values": {"mean_charges_e": {"K": 0.89, "Mn": 1.59, "C": 2.36, "O": -1.33, "F": -0.85}, "mean_basin_volumes_Å3": {"K": 18.7, "Mn": 10.9, "C": 3.5, "O": 15.1, "F": 16.3}}, "ground_state": {"method": "r²SCAN+U", "program": "our DFT code", "energy_above_hull_meV_per_atom": 0, "magnetic_order": "antiferromagnetic"}, "run_times": {"this_property": ["Our DFT code, r²SCAN+U single point with Bader charges (28 atoms, 160 k-points, spin-polarised): 40 s on 16 vCPUs (AMD EPYC)."]}}